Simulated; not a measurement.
{"formula": "Na4CdU3N8", "space_group": "R-3m", "property": "point defect", "of": {"defect": "interstitial H"}, "method": {"name": "HSE06 supercell at one k-point, with the atoms held where r²SCAN left them after a search in PBEsol, and corrected for its size", "program": "VASP 6.6.1, with our DFT code for the band gap and the permittivities, and pydefect 0.10.1 for the correction"}, "notes": ["Charges from +1 to −1 were calculated, in a supercell of 64 atoms whose images lie 9.7 Å apart. There, at one mean-value k-point, away from Γ, VASP relaxed 13 defect structures with PBEsol, and then, with r²SCAN, the best at each charge that the defect held. A relaxation stops, often at its first step in the second functional, once it is predicted to gain under 4 meV more in the first or 8 meV in the second, and that gain is counted. One that runs out of steps may have up to 50 meV left. The size correction (after Kumagai and Oba) uses a static permittivity of 9 to 30 by axis.", "Only its likeliest places were calculated, so a lower one may have been missed. Only the nearest neighbours are listed, so longer bonds may be left out.", "The remaining notes are on the crystal's structure and ground state.", "One of its competing phases is an azide, and r²SCAN makes azides too stable beside N₂. So an azide can seem stable though the real one would release energy by giving off N₂.", "In our tests against measurement, r²SCAN bound U₂N₃ too strongly, by 0.12 to 0.15 eV per atom, though it had UN's formation energy right.", "With spin–orbit coupling a gap in r²SCAN is usually too narrow, so it needn't be nearer the real one than the gap without."], "caution": "Some of these results are doubtful; see the notes after them.", "values": {"host_band_gap_eV": 2.27, "stable_charges": [1, 0], "transition_levels": [{"charges": "+1/0", "above_valence_band_eV": 0.7, "below_conduction_band_eV": 1.57}]}, "structure": {"cell": {"a": 6.901, "c": 16.82}, "sites": [["Na", "3a", 0, 0, 0], ["Na", "9e", 0.5, 0, 0], ["Cd", "3b", 0, 0, 0.5], ["U", "9d", 0.5, 0, 0.5], ["N", "6c", 0, 0, 0.23], ["N", "18h", 0.1482, 0.8518, 0.1037]], "relaxed_in": "r²SCAN", "starting_structure": "a calculated one from the Alexandria database"}, "ground_state": {"method": "r²SCAN", "program": "our DFT code", "energy_above_hull_meV_per_atom": 27, "magnetic_order": "none"}, "notes_on_the_results": {"notes": ["VASP then ran HSE06 on three of the defect's structures and on the perfect cell, with the atoms held. Those are the states that were stable in r²SCAN or might become so, and the hybrid hasn't tested any other charge. The valence-band top is the perfect cell's highest level, moved by r²SCAN's step from its k-point to the true top, and the gap of 2.3 eV is HSE06's by our DFT code. These values leave out spin–orbit coupling, which narrows the ground state's gap by 0.21 eV.", "As the Fermi level rises through the gap, the defect's charge goes from +1 to 0. (+1/0) lies 0.70 eV above the valence-band top and 1.57 eV below the conduction-band bottom. No negative state was found to be stable in the gap.", "Counting from the valence-band top, the study from r²SCAN's energies, in the same gap, has (+1/0) at 1.78 eV; (0/−1) unsettled at 2.13 eV. That study's energy at a charge of 0 isn't plain r²SCAN's, whose self-interaction tends to spread a carrier. The trapped electron's energy is taken from its orbital, as calculated in the same structure without that carrier.", "At a charge of +1, it has 1 N at 1.03 Å. At a charge of 0, with one unpaired electron and 89% of the atoms' spin on one U, it has 1 N at 1.02 Å.", "At a charge of 0, HSE06 leaves a force of 0.8 eV/Å, net of any in the perfect cell, on an atom, so that state might gain up to some tenths of an eV by relaxing. With self-interaction taken out, the study in r²SCAN traps an electron 0.50 eV from the conduction-band bottom, at a charge of 0. Methods can differ by half an eV or more on such a carrier, even on one structure.", "Much of the conduction-band bottom lies on U, whose 5f levels r²SCAN misplaces, so the defect's levels are less sure than usual.", "The remaining notes are on the crystal's structure and ground state.", "At its size, the gap in r²SCAN is typically 20 to 40% too narrow, by our tests, and can be under half the real one."], "on_the_method": {"known_error": "This sort of defect wasn't checked systematically, but donors' levels deeper than 0.1 eV were 0.3 eV from measured ones on average, and anion vacancies' 0.5 eV."}}, "run_times": {"this_property": ["Our DFT code, r²SCAN single point (16 atoms, 50 k-points): 9 s on 4 vCPUs (Intel Xeon).", "Our DFT code, HSE06 single point (16 atoms, 4×4×4 k-mesh): 36 s on 16 vCPUs (Intel Xeon).", "Our DFT code, r²SCAN single point with band energies (16 atoms, 108 k-points, bands at 4 k-points): 18 s on 4 vCPUs (Intel Xeon).", "Our DFT code, r²SCAN DFPT Γ-point phonons, permittivity and Born charges with their ground state (16 atoms, 98 k-points, 256-point k-mesh for the field's response in a reduced basis): 19 min on 16 vCPUs (Intel Xeon).", "pydefect, finite-size charge corrections, 20 runs: 2 to 4 s each on 4 vCPUs, summing to 51 s.", "Its runs, timed or not, include those on the perfect crystal, and the semilocal search for the defect's structures."]}}